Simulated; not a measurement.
{"formula": "ScTe", "space_group": "P6_3/mmc", "property": "surface energy and work function", "of": {"face": "(1 0 -1 1)", "terminations": ["Sc, with Te at 1.57 Å beneath it as cut", "Te, with Sc at 0.70 Å and Te at 1.44 Å beneath it as cut"]}, "method": {"name": "r²SCAN on a slab", "program": "dft", "known_error": "In our r²SCAN tests, work functions were 0.2 eV too low on average and up to 0.7 (37 faces of 16 crystals), and five elements' mean surface energies within 21% of measurement; compounds' are untested."}, "notes": ["The surface stress is rough: in our test on one face of a metal, it went from 0.8 to 1.9 N/m with the mesh and the thickness.", "The cut isn't flat, but goes round some atoms.", "The cut breaks 15.3 Sc–Te (2.89 to 2.99 Å) and 1.7 Sc–Sc (3.59 Å) bonds per nm², for the two new faces together.", "The slab's two sides differ, so its energy and stress are their means, and any pair of numbers is in the order of the terminations.", "The slab is bare and stoichiometric. A learned potential (PET-OMat) chose its cut and starting positions, from which r²SCAN relaxed it, with its middle held. A reconstruction may have been missed, and no other thickness was tried.", "The values leave out spin–orbit coupling.", "The remaining notes are on the crystal's structure and ground state.", "A real form can lie above another if it is made at high pressure or temperature. DFT can also misrank two forms, as r²SCAN puts rutile above anatase, and hcp Co above bcc."], "structure": {"cell": {"a": 4.133, "c": 13.736}, "sites": [["Sc", "4f", "1/3", "2/3", 0.6192], ["Te", "2a", 0, 0, 0], ["Te", "2c", "1/3", "2/3", 0.25]], "relaxed_in": "r²SCAN", "starting_structure": "a measured one from the Crystallography Open Database", "slab": {"atoms": 24, "thickness_A": 10.4, "surface_cell": {"a": 4.13, "b": 14.34, "gamma": 81.7}}}, "values": {"mean_surface_energy_J_per_m2": 0.65, "work_function_eV": [2.79, 3.49], "mean_tensile_surface_stress_averaged_over_directions_N_per_m": 0.7, "outer_atoms_move_out_from_slab_middle_A": [{"Sc": -0.83}, {"Te": -0.05}]}, "ground_state": {"method": "r²SCAN", "program": "dft", "energy_above_hull_meV_per_atom": 19, "magnetic_order": "none"}, "notes_on_the_results": {"notes": ["Another cut of this face gives 0.7 J/m².", "The remaining notes are on the crystal's structure and ground state.", "The crystal lies 19 meV per atom above another structure of this formula, one from the Materials Project in space group P6_3/mmc too but with its atoms arranged differently."]}, "run_times": {"this_property": ["The learned potential PET-OMat, first guess at the structure, which DFT may not use (8 atoms): 7 s on 4 vCPUs (Intel Xeon).", "The learned potential PET-OMat, screening and relaxations of candidate slabs, 3 runs (at most 112 atoms): from 21 s (1 face) to 3.1 min (14 faces) on 16 vCPUs (Intel Xeon), summing to 4.2 min.", "r²SCAN relaxation in a fixed cell, 4 runs (cell with vacuum): from 65 s (24 atoms, 27 k-points, 4 steps) to 6.4 min (48 atoms, 15 k-points, 5 steps) on 16 vCPUs (AMD EPYC), summing to 12 min.", "r²SCAN single point, 6 runs: from 23 s (16 atoms, 112 k-points, cell with vacuum) to 4.1 min (48 atoms, 28 k-points, cell with vacuum) on 16 vCPUs, summing to 9.2 min.", "r²SCAN single point, 2 runs (8 atoms, 1,064 k-points): 75 s to 1.7 min each on 4 vCPUs (AMD EPYC).", "Together these used 6.9 vCPU-hours.", "These runs were for 4 cuts of its faces together."]}}